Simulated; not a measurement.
{"formula": "La4CoInTe", "space_group": "Cmcm", "property": "Bader charges", "method": {"name": "r²SCAN, with Bader's analysis of the density", "program": "our DFT code", "known_error": "In our tests on over 100 crystals, our DFT code's and VASP's mean charges of an element differed by 0.01 e in the median, and by about 0.3 e at most, in perchlorates, where our DFT code's match a calculation with all the electrons."}, "notes": ["Sites are numbered by element in the order of the structure's list, and are given only where an element's atoms differ by 0.05 e or more.", "A Bader charge is not an oxidation state: in a salt it's usually smaller, and in an alloy it also counts how the atoms share the space.", "Our own script averages the atoms' charges, and gives any maximum of the density on a bond between two like atoms of a non-metal or metalloid to those atoms.", "Electrons between the atoms, as in an electride, count as an atom's unless the density has a maximum there.", "The values leave out spin–orbit coupling."], "values": {"mean_charges_e": {"La": 1.18, "Co": -1.38, "In": -1.86, "Te": -1.49}, "charges_of_unlike_sites_e": {"La1": 1.37, "La2": 1.4, "La3": 0.98}, "mean_basin_volumes_Å3": {"La": 26.6, "Co": 20.4, "In": 48.9, "Te": 46.0}}, "structure": {"cell": {"a": 7.079, "b": 17.682, "c": 7.088}, "sites": [["La", "4c", 0, 0.0738, 0.25], ["La", "4c", 0, 0.4193, 0.25], ["La", "8d", 0.25, 0.25, 0], ["Co", "4c", 0, 0.252, 0.25], ["In", "4c", 0, 0.89, 0.25], ["Te", "4c", 0, 0.6096, 0.25]], "relaxed_in": "r²SCAN", "starting_structure": "a calculated one from the Alexandria database"}, "ground_state": {"method": "r²SCAN", "program": "our DFT code", "energy_above_hull_meV_per_atom": 60, "magnetic_order": "none"}, "run_times": {"this_property": ["Our DFT code, r²SCAN single point with Bader charges (14 atoms, 200 k-points): 22 s on 16 vCPUs (AMD EPYC)."]}}